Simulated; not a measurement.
{"formula": "NaTa3O8", "space_group": "Ibam", "property": "point defect", "of": {"defect": "Ta vacancy", "site": ["Ta", "8j", 0.2395, 0.2628, 0]}, "method": {"name": "r²SCAN supercell at one k-point, searched from several starting structures in PBEsol, corrected for its size, and set against HSE06's band edges", "program": "VASP 6.6.1, with our DFT code for the band edges and the permittivity, and pydefect 0.10.1 for the correction"}, "notes": ["The remaining notes are on the crystal's structure and ground state.", "A real form can lie above another if it is made at high pressure or temperature. DFT can also misrank two forms, as r²SCAN puts rutile above anatase, and hcp Co above bcc.", "In a wide-gap oxide of Ti, V, Nb, Ta, Mo or W, the gap in r²SCAN is typically 0 to 15% below the measured edge of absorption, by our tests."], "caution": "Some of these results are doubtful; see the notes after them.", "values": {"host_band_gap_eV": 4.23, "stable_charges": [3, 2, 0, -1, -5], "further_charges_may_be_stable": true, "transition_levels": [{"charges": "+3/+2", "above_valence_band_eV": 0.99, "below_conduction_band_eV": 3.24}, {"charges": "+2/0", "above_valence_band_eV": 1.53, "below_conduction_band_eV": 2.7}, {"charges": "0/-1", "above_valence_band_eV": 1.91, "below_conduction_band_eV": 2.32}, {"charges": "-1/-5", "above_valence_band_eV": 2.33, "below_conduction_band_eV": 1.9}], "formation_energy_with_fermi_level_at_valence_band_top_eV": {"+3": 2.37, "+2": 3.36, "+1": 4.95, "0": 6.42, "-1": 8.33, "-2": 10.99, "-3": 13.2, "-4": 15.81, "-5": 17.66}, "formation_energy_with_fermi_level_in_mid_gap_eV": 6.22, "growth_for_these_energies": {"favours_the_defect": "most", "chemical_potentials_from_elements_at_0_K_eV": {"Ta": -8.07}, "in_equilibrium_with": ["the phases into which the crystal would decompose, in its place", "O₂ gas at 1000 K and 1 bar", "solid Ta₂O₅ (structure by analogy)"]}, "opposite_growth": {"chemical_potentials_from_elements_at_0_K_eV": {"Ta": -0.66}, "in_equilibrium_with": ["the phases into which the crystal would decompose, in its place", "solid Ta₂O₅ (structure by analogy)", "solid Na₂Ta₄O₁₁ from the Materials Project", "solid NaTa₄O₈ from the Materials Project"], "adds_to_formation_energy_eV": 7.41}, "unpaired_electrons": {"+3": 0, "+2": 1, "0": 1, "-1": 0, "-5": 0}, "capture_of_a_carrier": {"charge_before": 0, "captures": "electron", "zero_phonon_line_eV": 2.32, "relaxation_energy_eV": 1.27, "mean_phonon_energy_meV": null, "huang_rhys_factor": null, "classical_barrier_to_nonradiative_capture_eV": null, "emission_peak_if_radiative_eV": 1.05, "emission_width_at_300_K_eV": 0.69}}, "structure": {"cell": {"a": 7.244, "b": 10.411, "c": 7.024}, "sites": [["Na", "4a", 0, 0, 0.25], ["Ta", "4b", 0.5, 0, 0.25], ["Ta", "8j", 0.2395, 0.2628, 0], ["O", "8j", 0.0112, 0.8272, 0], ["O", "8j", 0.115, 0.4298, 0], ["O", "16k", 0.1947, 0.358, 0.2968]], "relaxed_in": "r²SCAN", "starting_structure": "a measured one from the Crystallography Open Database"}, "ground_state": {"method": "r²SCAN", "program": "our DFT code", "energy_above_hull_meV_per_atom": 8, "magnetic_order": "none"}, "notes_on_the_results": {"notes": ["Charges from +3 to −5 were calculated, in a supercell of 96 atoms whose images lie 10.1 Å apart. There, at one mean-value k-point, away from Γ, VASP relaxed 86 defect structures with PBEsol, and then, with r²SCAN, the best at each charge that the defect held. A relaxation stops, often at its first step in the second functional, once it is predicted to gain under 4 meV more in the first or 8 meV in the second, and that gain is counted. One that runs out of steps may have up to 50 meV left. The size correction (after Kumagai and Oba) uses a static permittivity of 22 to 74 by axis. Of two sites it is on the one that is lowest at a charge of −5, by 0.21 eV in PBEsol. Its other charges were started only there, and on another site its levels may differ.", "Aligned by the mean electrostatic potential, HSE06's valence-band top lies 0.71 eV below r²SCAN's, and its conduction-band bottom 0.33 eV above r²SCAN's, whose gap is 3.20 eV with the supercell's settings. These values leave out spin–orbit coupling, which hardly changes the ground state's gap. Unless it is said below, a deep level stays put while those edges move, so its depth changes by that edge's shift.", "The level (+2/0) takes more than one electron at once, but there the charge +1 lies 0.06 eV higher, so near that a negative U isn't shown. The level (−1/−5) takes more than one electron at once (negative U), and there the charge −2 lies 0.33 eV higher, −3 lies 0.20 eV higher and −4 lies 0.49 eV higher.", "At a charge of −5, its 7 nearest O (at first 1.93 to 2.33 Å away) move by up to 0.4 Å outwards. At a charge of −1, one O atom nearby moves 1.8 Å, into the empty site, and then has 2 O at 1.43 to 1.47 Å, while one other O atom moves 1.1 Å towards the site. At a charge of 0, with one unpaired electron and 74% of the atoms' spin on two O, one O atom nearby moves 2.3 Å, into the empty site, and then has 2 O at 1.38 to 1.46 Å, while one other O atom moves 2.3 Å. At a charge of +2, with one unpaired electron and 69% of the atoms' spin on two O, one O atom nearby moves 3.0 Å, into the empty site, and then has 2 O at 1.43 Å, while one other O atom moves 2.3 Å, and 5 atoms have between them formed 3 O–O bonds of 1.36 to 1.44 Å. At a charge of +3, one O atom nearby moves 3.0 Å, into the empty site, and then has 2 O at 1.40 Å, while one other O atom moves 2.3 Å, and 5 atoms have between them formed 3 O–O bonds of 1.30 to 1.41 Å.", "At a charge of +1 it or the atoms near it can rearrange, but the best such structure that was found misses being stable by 0.06 eV where it comes nearest: one O atom nearby moves 1.7 Å, into the empty site, and then has 2 O at 1.44 Å, while 2 other O atoms move 0.9 to 1.1 Å, and 5 atoms have between them formed 3 O–O bonds of 1.43 to 1.48 Å.", "These energies put the crystal 6 meV per atom above its competing phases of other formulas, which is within the functional's error, so it is taken as level with them, which narrows the chemical potentials' range or fixes them.", "At a charge of 0 the defect can capture an electron from the conduction-band bottom, which frees 2.32 eV. The atoms then rearrange, by 18.2 amu^½ Å in mass-weighted distance, and give 1.27 eV to phonons, so the emission peaks at 1.05 eV. Of that relaxation, 0.25 eV is the correction for the cell's size, mostly for the ions' polarisation beyond it. The motion and its forces are only those within the cell. An atom moves by 1.5 Å or more, so that distance is too long if a like site lies nearer. By the forces that set off that motion, the phonons' mean energy is 50 meV, and so the Huang–Rhys factor is 26. That makes the band 0.59 eV wide at half its height in the cold, and 0.69 eV at 300 K. The two states' parabolas cross 0.21 eV up, which is the classical barrier to capture without light. Any error in HSE06's gap passes into these energies. One pair of parabolas doesn't describe so long a move, so the phonons' energy, the Huang–Rhys factor and the barrier can't be trusted. In our tests in GaN, this method's emission peaks were 0.15 to 0.9 eV too low.", "At a charge of −3 or above, the vacancy's holes can bond the anions around it in many ways. So further starting structures brought those anions together, or moved one towards the empty site. The most promising new structures, if any, were also relaxed in r²SCAN, and count where it finds them clearly lower. A still lower one isn't ruled out. At a charge of −5 the correction for the cell's size is 2.1 eV. It takes the charge as a point, and hasn't been tested here at so high a charge, so what rests on that state is less sure than usual.", "With the Fermi level at the conduction-band bottom, Na on Ta's site and a distant vacancy of Na together cost 1.4 eV less, so there this vacancy may turn into such a pair.", "O₂ is taken as no richer than at 1000 K and 1 bar, and all else is at 0 K. With the Fermi level less than 0.70 eV below the conduction-band bottom its energy is below zero, so it would form until it had pushed the Fermi level back.", "The size correction reaches 2.1 eV, so the energy at a charge of −4 and −5 is less sure. Only the nearest neighbours are listed, so longer bonds may be left out. In such a compound of Ta, HSE06's gap may be too wide as well as too narrow, and the levels' depths err with it. The edges' error also passes into the formation energies of charged states, and of those with a shallow or localised carrier.", "The remaining notes are on the crystal's structure and ground state.", "The crystal lies 8 meV per atom above another structure of this formula, one built by analogy with a form of LiTa₃O₈, in space group C2/c."], "on_the_method": {"known_error": "This sort of defect wasn't checked systematically, but donors' levels deeper than 0.1 eV were 0.4 eV from measured ones on average, and anion vacancies' 0.6 eV; formation energies were 0.5 eV off for Schottky and Frenkel pairs, nearly all in halides, and a like calculation of neutral oxygen vacancies was 0.8 eV off."}}, "run_times": {"this_property": ["Our DFT code, r²SCAN single point (24 atoms, 48 k-points): 17 s on 4 vCPUs (Intel Xeon Platinum 8488C).", "Our DFT code, HSE06 single point with band energies (24 atoms, 3×3×3 k-mesh, bands at 3 k-points): 69 s on 16 vCPUs (Intel Xeon).", "Our DFT code, r²SCAN single point with band energies (24 atoms, 4×4×4 k-mesh, bands at 4 k-points): 18 s on 4 vCPUs (Intel Xeon).", "Our DFT code, r²SCAN DFPT Γ-point phonons, permittivity and Born charges with their ground state (24 atoms, 48 k-points, further k-points of its own for the field's response): 2.7 min on 4 vCPUs (Intel Xeon 6975P-C).", "pydefect, finite-size charge corrections, 98 runs: 2 to 4 s each on 4 vCPUs, summing to 4.0 min.", "Its runs, timed or not, include those on the perfect crystal, and any on an element, but not those behind its hull of competing phases."]}}